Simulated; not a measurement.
{"material": "amorphous Si₇₅La₁₁Ba₈K₆ oxide", "nominal_atomic_percent": {"Ba": 2.88, "K": 2.16, "La": 3.96, "O": 63.96, "Si": 27.03}, "how_its_cells_were_made": "The learned potential PET-MAD-S 1.6 cooled 6 melts of about 100 atoms (starting temperature 3900 to 4500 K) at 85 to 99 K/ps, with its pressure corrected to DFT's, to 45% of their starting temperature, and then to 300 K in a few ps. VASP, in r²SCAN+rVV10 without spin, then relaxed each glass's atoms and volume at 0 K. Springs kept the hot anions from pairing. So fast a quench leaves more disorder than a real glass has, and the composition may really crystallise or unmix.", "cell": "Number 5 of 6. One cell's values scatter about the glass's.", "atoms_in_the_cell": {"Ba": 3, "K": 2, "La": 4, "O": 64, "Si": 27}, "structure": {"method": "A learned potential's quench, last relaxed in r²SCAN+rVV10 by our DFT code.", "cubic_cell_side_angstrom": 11.432, "positions_angstrom": {"Ba": [[10.77, 5.04, 8.06], [4.88, 4.46, 4.89], [5.5, 10.23, 10.49]], "K": [[3.39, 11.41, 2.37], [1.49, 1.21, 10.22]], "La": [[0.12, 8.74, 1.6], [6.55, 2.27, 1.24], [11.12, 8.65, 9.28], [7.64, 5.77, 10.34]], "O": [[1.37, 6.92, 8.59], [4.86, 9.97, 4.47], [3.81, 0.2, 6.03], [0.06, 6.79, 5.93], [5.68, 1.49, 10.66], [5.58, 4.76, 11.08], [10.56, 2.48, 0.3], [6.79, 3.31, 3.46], [3.5, 5.86, 9.77], [0.88, 10.92, 5.74], [7.76, 9.31, 7.38], [7.18, 8.05, 11.05], [6.38, 2.82, 8.42], [8.94, 7.45, 5.96], [2.05, 1.37, 7.38], [10.81, 8.93, 4.5], [8.44, 9.59, 1.43], [9.99, 4.72, 1.65], [6.38, 11.31, 6.3], [4.45, 1.03, 8.41], [7.28, 3.6, 6.01], [8.03, 4.86, 8.22], [10.07, 0.49, 8.9], [6.22, 11.07, 1.62], [11.1, 1.69, 6.7], [11.07, 3.21, 3.53], [5.28, 7.46, 5.16], [8.73, 1.89, 4.62], [9.06, 1.3, 2.12], [6.59, 8.74, 3.06], [4.91, 9.31, 7.01], [4.08, 2.84, 6.43], [8.98, 7.25, 8.63], [10.06, 4.83, 10.43], [1.4, 10.24, 9.11], [10.53, 0.07, 3.97], [8.61, 0.88, 11.11], [4.06, 8.0, 2.89], [2.07, 3.52, 2.83], [7.96, 10.92, 3.65], [8.12, 3.71, 0.24], [1.24, 8.73, 11.12], [4.0, 3.29, 9.57], [3.17, 10.63, 11.15], [1.22, 4.46, 5.21], [4.46, 2.87, 2.13], [10.92, 11.24, 0.67], [8.91, 9.88, 10.22], [2.27, 6.69, 4.36], [3.89, 6.94, 7.45], [10.67, 9.05, 7.11], [7.5, 0.06, 8.75], [3.75, 5.44, 2.58], [3.38, 8.48, 9.57], [1.52, 1.85, 4.82], [9.01, 4.53, 4.22], [1.22, 10.14, 3.17], [1.74, 7.13, 1.82], [11.21, 5.88, 3.56], [8.96, 2.55, 7.73], [8.95, 0.11, 6.58], [6.55, 7.14, 7.39], [9.86, 7.87, 0.04], [2.99, 4.23, 0.35]], "Si": [[3.35, 3.98, 1.9], [9.93, 1.02, 0.73], [9.78, 1.2, 7.44], [0.2, 10.38, 4.35], [7.6, 3.47, 7.62], [5.18, 2.19, 9.32], [2.32, 9.61, 10.27], [4.07, 4.59, 10.57], [5.22, 8.5, 3.87], [3.65, 1.47, 7.05], [7.63, 10.88, 7.21], [2.94, 7.06, 8.85], [10.46, 8.11, 5.88], [1.05, 1.03, 6.16], [4.98, 10.56, 5.97], [7.23, 10.12, 2.41], [8.11, 7.73, 7.37], [0.86, 6.01, 4.76], [8.55, 8.77, 0.0], [8.78, 11.43, 9.79], [9.73, 3.91, 0.25], [5.14, 7.71, 6.8], [1.15, 3.23, 4.1], [7.96, 3.31, 4.53], [9.09, 0.66, 3.63], [10.27, 4.59, 3.2], [2.9, 6.85, 2.82]]}}, "density": {"method": "The volume that VASP's r²SCAN+rVV10 gave after the learned potential's quench.", "known_error": "It was 4% from the measured density (root mean square) in 45 oxide glasses and dense films.", "g_per_cm3": 3.14}, "thermal_conductivity": {"method": "Calculated by the harmonic theory of Allen and Feldman, in r²SCAN+rVV10 without spin, by our plane-wave PAW DFT code. That relaxed the cell's atoms again at its volume, to 0.003 eV/Å, and found its force constants by perturbation theory, at 500 eV and Γ. They were interpolated to 4×4×4 wavevectors, with the long-ranged forces of the Born charges. A mode's diffusivity sums its couplings to the others by the heat flux, and we gave that sum's delta function a Gaussian's standard deviation of 1.4 meV, which is four spacings of the lower half of the modes. The modes have Bose–Einstein statistics, and the structure is frozen at every temperature. Anharmonicity, the long free paths of sound waves, any electrons' heat and a film's interfaces are left out.", "known_error": "It usually reads low, and it failed its check on films. For about 55 bulk oxide glasses at room temperature, it gave a median 0.8 of the measured value, and 0.65 to 1.1 for eight in ten. About a quarter of those were measured as diffusivities, which we multiplied by our own heat capacities. For 19 oxide and nitride films the median was 0.8 too, but that range was 0.5 to 1.6, and it predicted the changes between one laboratory's films no better than assuming none. In–Zn and In–Ga–Zn oxides read 0.45 to 0.75, and no oxide of Hf or Zr could be checked. Other temperatures are nearly unchecked, and the cold values can be much lower still, as Si₃N₄'s was at 100 K.", "cautions": ["Some of these results are doubtful; see the notes after them."], "at_300_k_w_per_m_k": 0.656, "along_x_y_and_z_at_300_k_w_per_m_k": [0.67, 0.598, 0.701], "by_temperature_w_per_m_k": {"100 K": 0.344, "150 K": 0.462, "200 K": 0.547, "250 K": 0.609, "300 K": 0.656, "400 K": 0.723, "500 K": 0.766, "600 K": 0.794}, "notes_on_the_results": {"cautions": ["In this cell, some interpolated modes away from Γ are imaginary, and are left out."]}}, "dielectric_response": {"method": "Perturbation theory in r²SCAN+rVV10 by our DFT code, on a shifted 2×2×2 mesh, with the ions' part from the harmonic modes at Γ. One soft mode can dominate that part in a cell.", "known_error": "These weren't themselves checked against measurements. In 356 oxide cells both constants were a median 2% above those of a method in VASP, whose static constant erred by about 25% against measured oxides. That one was 1.6 to 1.8 times too high for five of nine films with much La or Zr, and only 0.4 to 0.6 of the four highest measured constants, those of Nb₂O₅, SrTa₂O₆, LaLuO₃ and a bismuth borate.", "electronic_dielectric_constant": 2.51, "static_dielectric_constant": 8.09, "mean_born_charges_e": {"Ba": 2.61, "K": 1.21, "La": 3.81, "O": -1.74, "Si": 3.18}}, "run_times": ["r²SCAN+rVV10 relaxation, perturbation theory with a field and Allen–Feldman sums in our DFT code (100 atoms): 478 s on 16 vCPUs (AMD EPYC)."]}